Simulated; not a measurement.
{"title": "an adsorbed NbOCl taking Cl from the terrace, and leaving as NbOCl₂, on Nb(110) with 4 Cl on the cell's terrace", "sort": "a metal adatom's uptake of a ligand, and its desorption", "process": "chemical etching, by neutral molecules or atoms in a vacuum, with no ions, light or solvent", "equation": "*NbOCl + *Cl → NbOCl₂(g)", "notation": "A star marks an atom or group that is bound to the metal, and (g) one molecule in the gas. The adatom is written with every ligand that touches it, whether or not that also touches the terrace.", "surface": "Nb(110), with one Nb adatom as *NbOCl, and 4 further Cl on the terrace in each cell (3.3 per nm²). A learned potential relaxed 240 arrangements, and DFT 3 of the lowest that have just those ligands on the adatom, a further Cl near it and a whole terrace. The lowest that kept those ligands and the terrace in DFT is used, and another form may be lower.", "series": [{"series": "A metal's adatom takes a ligand from the terrace and desorbs (the element that it takes: Cl; the atoms of that element that it already has: 1; its other ligands, which are O atoms: 1; the atoms of that element on the cell's terrace: 4)", "what_changes": "the metal and its face", "here": "Nb on Nb(110)"}, {"series": "A metal's adatom takes a ligand from the terrace and desorbs (the metal and its face: Nb on Nb(110); the atoms of that element that it already has: 1; its other ligands, which are O atoms: 1; the atoms of that element on the cell's terrace: 4)", "what_changes": "the element that it takes", "here": "Cl"}, {"series": "A metal's adatom takes a ligand from the terrace and desorbs (the metal and its face: Nb on Nb(110); the element that it takes: Cl; its other ligands, which are O atoms: 1; the atoms of that element on the cell's terrace: 4)", "what_changes": "the atoms of that element that it already has", "here": 1}, {"series": "A metal's adatom takes a ligand from the terrace and desorbs (the metal and its face: Nb on Nb(110); the element that it takes: Cl; the atoms of that element that it already has: 1; the atoms of that element on the cell's terrace: 4)", "what_changes": "its other ligands, which are O atoms", "here": 1}, {"series": "A metal's adatom takes a ligand from the terrace and desorbs (the metal and its face: Nb on Nb(110); the element that it takes: Cl; the atoms of that element that it already has: 1; its other ligands, which are O atoms: 1)", "what_changes": "the atoms of that element on the cell's terrace", "here": 4}], "method": {"slab": "The slab was cut from the bulk crystal, with 4 atomic layers. The lowest 2 are held at the bulk's places. For this record DFT relaxed all but the 32 held atoms of the slab's 71 (Nb₆₅OCl₅), in a periodic cell of 11.41 by 11.41 Å at 109° (1.23 nm²) that is 25 Å high.", "dft": "Plane-wave PAW DFT, with a cutoff of 540 eV (around which the plane waves fade out), a 3×3 mesh of k-points centred on Γ, Gaussian smearing of 0.2 eV and a dipole correction. Each gas is one molecule in a box, at the same cutoff. Structures were converged on r²SCAN+rVV10's own forces, to 0.03 eV/Å unless a doubt says otherwise, by our optimiser, in which a learned potential only chooses the next point. Each energy is then a single point with a search for lower electronic states, magnetic ones included. The values in rev-vdW-DF2 and RPBE are such single points on r²SCAN+rVV10's structures, and not those methods' own minima or saddles. RPBE has no dispersion term, so can put a state that dispersion binds, as it does a large adsorbed molecule, far too high.", "search": "Paths were searched with the potential PET-MAD (PET-MAD-S 1.6, learned from r²SCAN without spin), with D3(BJ) added. From 6 choices of reacting atoms it relaxed 378 poses with the bonds half made, tried to climb from 6 of them to saddles, and drove the bonds from 40 other starts, and found 40 paths, repeats included. The choices were of these sorts: with Cl pulled along the terrace; with Cl pulled off the terrace. 7 of the lowest paths were then tried in DFT. The record gives the lowest, preferring those without side reactions. Each saddle has a negative curvature in DFT, and was followed down on both sides. A lower path, or another reaction altogether, may exist. Beside those counts, a second search from 45 new starts, with another learned potential, offered DFT four further paths. The path that is given came from it. Lastly, a learned potential tried 254 hops, turns and uptakes, in search of a lower route, with any minima that the terrace's symmetry or an exchange of like atoms relates taken as one. That gave none that DFT confirmed as clearly lower.", "zero_point_terms": "They are harmonic, from the vibrations of 7 atoms at and around the reacting bonds, with all the others held.", "warnings": "The optimiser's points go through the program's interface for dynamics, which can warn of a trajectory's energy whenever the search jumps to an unrelated structure. A real change of electronic state at a given structure shows against its single point, and is then listed as a doubt."}, "known_errors": ["This sort of step hasn't been checked against measurements. In a related check of 14 measured bonds of H, O, Cl and I atoms to metals, r²SCAN+rVV10 overbound by a mean 12% (28% in the four with a halogen), where RPBE erred by 5%.", "In 25 such steps whose site and path were searched again, from other seeds and harder, the barrier moved by a mean 0.09 eV (16%). It fell by 0.1 to 0.2 eV in four, and rose by 0.1 to 0.5 eV in six. ", "Energies are electronic ones, extrapolated to no smearing, with no zero-point, thermal or entropy terms and no spin–orbit coupling. They hold for this slab and coverage, and the slab's size wasn't varied for this case.", "The adatom stands for one that a step edge, an ion or earlier etching has supplied, and the cost of making it isn't included. Real metals often etch through a thicker reacted layer, or as dimers and trimers, which weren't calculated."], "doubts": ["The leaving molecule has an open shell, for which semilocal DFT without spin–orbit coupling is less sure. That bears only on the energies to the gas."], "reacting_bonds": {"mechanism_searched": "The adatom binds one more Cl, which may also stay bound to the terrace. The path ends at the adsorbed NbOCl₂, if that has a minimum, and the desorption is then given only as an energy.", "bonds_to_form": ["Nb65–Cl68"], "bonds_free_to_break_or_stay": ["Nb62–Cl68", "Nb57–Cl68"]}, "outcome": "Two saddles were found on the path. The step's largest rise is from the surface before the step to the products apart. At the path's end the new ligand is on 3 terrace atoms.", "values": [{"quantity": "barrier", "definition": "The energy of saddle 1 less that of the surface before the step. It's the path's largest rise from a minimum to a later saddle. Each method takes its own largest such value, among the sound states that it calculated, so in rev-vdW-DF2 and RPBE it's from the surface before the step to saddle 2.", "eV": {"r²SCAN+rVV10": 0.57, "rev-vdW-DF2": 0.51, "RPBE": 0.52}, "agreement": "The slab's 2 methods with dispersion span 0.06 eV, or 11% of r²SCAN+rVV10's value.", "zero_point_term_to_add_eV": {"r²SCAN+rVV10": -0.02}}, {"quantity": "reverse barrier", "definition": "The energy of saddle 2 less that of the path's end. It's the largest such rise on the way back from the path's end, from a minimum that has the new bond, and before any clearly lower one that lacks it.", "eV": {"r²SCAN+rVV10": 0.04, "rev-vdW-DF2": 0.03, "RPBE": 0.0}, "agreement": "The slab's 2 methods with dispersion span 0.01 eV.", "zero_point_term_to_add_eV": {"r²SCAN+rVV10": -0.01}}, {"quantity": "largest rise", "definition": "Each method's own largest rise from one state to a later one, between the reactants and the products, among the states that it calculated. In r²SCAN+rVV10 it's from the surface before the step to the products apart.", "eV": {"r²SCAN+rVV10": 5.84, "rev-vdW-DF2": 5.33, "RPBE": 3.4}, "agreement": "The slab's 2 methods with dispersion span 0.51 eV, or 9% of r²SCAN+rVV10's value.", "zero_point_term_to_add_eV": {"r²SCAN+rVV10": -0.04}}, {"quantity": "reaction energy", "definition": "The energy of the products apart less that of the surface before the step. It's negative where the step releases energy. The surface after is the lowest of 3 relaxed forms.", "eV": {"r²SCAN+rVV10": 5.84, "rev-vdW-DF2": 5.33, "RPBE": 3.4}, "agreement": "The slab's 2 methods with dispersion agree on the sign, and span 0.51 eV, or 9% of r²SCAN+rVV10's value. RPBE, without dispersion, has the same sign as r²SCAN+rVV10.", "zero_point_term_to_add_eV": {"r²SCAN+rVV10": -0.04}}, {"quantity": "reaction energy before anything leaves", "definition": "The energy of the path's end less that of the surface before the step. The path's end may not be the adsorbed product's lowest form.", "eV": {"r²SCAN+rVV10": 0.5, "rev-vdW-DF2": 0.49, "RPBE": 0.52}, "agreement": "The slab's 2 methods with dispersion agree on the sign, and span 0.01 eV, or 2% of r²SCAN+rVV10's value. RPBE, without dispersion, has the same sign as r²SCAN+rVV10.", "zero_point_term_to_add_eV": {"r²SCAN+rVV10": -0.01}}, {"quantity": "desorption energy of what leaves", "definition": "The energy of the products apart less that of the path's end. It includes the surface's relaxation afterwards, and no barrier to it was searched for. The path's end may not be the adsorbed product's lowest form.", "eV": {"r²SCAN+rVV10": 5.33, "rev-vdW-DF2": 4.85, "RPBE": 2.88}, "agreement": "The slab's 2 methods with dispersion agree on the sign, and span 0.48 eV, or 9% of r²SCAN+rVV10's value. RPBE, without dispersion, has the same sign as r²SCAN+rVV10.", "zero_point_term_to_add_eV": {"r²SCAN+rVV10": -0.04}}, {"quantity": "reaction energy to the lowest adsorbed product found", "definition": "The energy of the lowest adsorbed product of a separate search, to which no path was calculated, less that of the surface before the step. In it the adatom is on 3 terrace atoms, and has O at 2.08 Å (on 3 terrace atoms), Cl at 2.59 Å (on 3 terrace atoms) and Cl at 2.62 Å (on 3 terrace atoms).", "eV": {"r²SCAN+rVV10": 0.37, "rev-vdW-DF2": 0.34, "RPBE": 0.34}, "agreement": "The slab's 2 methods with dispersion agree on the sign, and span 0.03 eV, or 8% of r²SCAN+rVV10's value. RPBE, without dispersion, has the same sign as r²SCAN+rVV10."}, {"quantity": "desorption energy from the lowest adsorbed product found", "definition": "The energy of the products apart less that of this adsorbed product. No barrier to it was searched for.", "eV": {"r²SCAN+rVV10": 5.47, "rev-vdW-DF2": 4.99, "RPBE": 3.05}, "agreement": "The slab's 2 methods with dispersion agree on the sign, and span 0.48 eV, or 9% of r²SCAN+rVV10's value. RPBE, without dispersion, has the same sign as r²SCAN+rVV10."}], "rate_constants": {"about": "log₁₀ of rates in s⁻¹ over one saddle at one site, by harmonic transition-state theory. Each takes its method's energies, and r²SCAN+rVV10's quantum vibrations of the atoms that the zero-point terms cover, with those under 50 cm⁻¹ raised to that. The spread is that of the methods with dispersion. It isn't the whole error, since tunnelling, other paths, anharmonic motion and the other atoms' entropy are left out. None is given where a barrier is too low for the theory, or from a molecule that the method binds by under 3kT. They haven't been checked against measurements, and aren't rates of growth or etching.", "tables": [{"of": "From the surface before the step over saddle 1. The products lie above this saddle, so the whole step can be far slower. In RPBE another of the path's rises is larger, so there the step can be slower than this.", "rates": [{"celsius": 25, "log10_per_second": {"r²SCAN+rVV10": 3.4, "rev-vdW-DF2": 4.8, "RPBE": 5.8}, "spread_in_decades": 1.4}, {"celsius": 250, "log10_per_second": {"r²SCAN+rVV10": 7.5, "rev-vdW-DF2": 8.3, "RPBE": 8.9}, "spread_in_decades": 0.8}, {"celsius": 600, "log10_per_second": {"r²SCAN+rVV10": 9.7, "rev-vdW-DF2": 10.2, "RPBE": 10.5}, "spread_in_decades": 0.5}]}]}, "notes": ["In the surface after the step the other adsorbed Cl atoms are in the lowest arrangement that was relaxed for this record, so the energies to the gas include their rearranging."], "states": {"about": "All of these are r²SCAN+rVV10's, unless a key names another method. An atom's number is its place in the cell, and a bonded neighbour is any atom within about 1.3 times the sum of the covalent radii, which at a saddle can be a mere contact. Energies count from the surface before the step, with any arriving gas far away. An imaginary wavenumber is from DFT's curvature along a direction that the optimiser's model gave, so its size is a lower limit. Atoms' moments are Hirshfeld's. Where a molecule has no bound empty level, its LUMO is a state of its box. A d band's centre is taken from 10 eV below the Fermi level to 5 eV above. The dipole is the whole cell's, and is positive where its positive end is on top.", "in_order": [{"state": "the surface before the step", "is": "a minimum", "energy_eV": 0.0, "lengths_Å": {"Nb65–Cl68": 4.26, "Nb62–Cl68": 2.55, "Nb57–Cl68": 2.56}, "bonded_neighbours_Å": {"Nb57": "Cl68 2.56, 10 Nb at 2.73 to 3.48", "Nb62": "Cl68 2.55, 10 Nb at 2.65 to 3.48", "Nb65": "O66 2.05, Nb49 2.50, Nb64 2.60, Nb61 2.91, Nb52 3.10, Cl67 2.58", "Cl68": "Nb62 2.55, Nb57 2.56, Nb61 2.72"}, "bader_charges_e": {"Nb57": 0.12, "Nb62": 0.09, "Nb65": 0.55, "Cl68": -0.72}, "work_function_eV": 3.93, "d_band_centres_from_the_fermi_level_eV": {"Nb57": 0.56, "Nb62": 0.56, "Nb65": 0.35}, "dipole_e_Å": 0.54}, {"state": "the path's start", "is": "a minimum", "energy_eV": 0.0, "lengths_Å": {"Nb65–Cl68": 4.27, "Nb62–Cl68": 2.55, "Nb57–Cl68": 2.56}}, {"state": "saddle 1", "is": "a saddle", "energy_eV": 0.57, "lengths_Å": {"Nb65–Cl68": 3.48, "Nb62–Cl68": 3.62, "Nb57–Cl68": 2.52}, "angles_deg": {"Nb62–Cl68–Nb65": 94, "Nb57–Cl68–Nb65": 118}, "imaginary_wavenumber_per_cm": 90, "bonded_neighbours_Å": {"Nb57": "Cl68 2.52, 10 Nb at 2.76 to 3.42", "Nb62": "10 Nb at 2.64 to 3.42", "Nb65": "O66 2.07, Nb49 2.53, Nb64 2.58, Nb61 2.84, Nb52 3.17, Cl67 2.59", "Cl68": "Nb57 2.52, Nb61 2.62"}, "bader_charges_e": {"Nb57": 0.24, "Nb62": -0.09, "Nb65": 0.6, "Cl68": -0.72}, "work_function_eV": 4.0, "dipole_e_Å": 0.49}, {"state": "intermediate 1", "is": "a minimum", "energy_eV": 0.34, "lengths_Å": {"Nb65–Cl68": 3.47, "Nb62–Cl68": 4.21, "Nb57–Cl68": 2.55}, "bonded_neighbours_Å": {"Nb57": "Cl68 2.55, Cl70 3.10, 10 Nb at 2.77 to 3.36", "Nb62": "10 Nb at 2.66 to 3.35", "Nb65": "O66 2.08, Nb49 2.49, Nb64 2.61, Nb61 2.89, Nb52 3.09, Cl67 2.59", "Cl68": "Nb57 2.55, Nb60 2.62, Nb61 2.68"}, "bader_charges_e": {"Nb57": 0.23, "Nb62": -0.11, "Nb65": 0.59, "Cl68": -0.73}, "work_function_eV": 3.94, "dipole_e_Å": 0.53, "other_bonds_since_the_reactants": "Nb60–Cl68 formed"}, {"state": "saddle 2", "is": "a saddle", "energy_eV": 0.54, "lengths_Å": {"Nb65–Cl68": 2.79, "Nb62–Cl68": 4.53, "Nb57–Cl68": 3.09}, "angles_deg": {"Nb62–Cl68–Nb65": 86, "Nb57–Cl68–Nb65": 125}, "imaginary_wavenumber_per_cm": 84, "bonded_neighbours_Å": {"Nb57": "10 Nb at 2.79 to 3.34, Cl68 3.09", "Nb62": "10 Nb at 2.68 to 3.34", "Nb65": "O66 2.09, Nb49 2.49, Nb64 2.62, Nb61 2.92, Nb52 3.07, Cl67 2.62, Cl68 2.79", "Cl68": "Nb61 2.62, Nb60 2.62, Nb65 2.79, Nb64 3.06, Nb57 3.09"}, "bader_charges_e": {"Nb57": 0.08, "Nb62": -0.12, "Nb65": 0.7, "Cl68": -0.73}, "work_function_eV": 3.94, "dipole_e_Å": 0.53, "other_bonds_since_the_reactants": "Nb60–Cl68 and Nb64–Cl68 formed"}, {"state": "the path's end", "is": "a minimum", "energy_eV": 0.5, "lengths_Å": {"Nb65–Cl68": 2.62, "Nb62–Cl68": 4.77, "Nb57–Cl68": 3.47}, "bonded_neighbours_Å": {"Nb57": "10 Nb at 2.77 to 3.34", "Nb62": "10 Nb at 2.69 to 3.34", "Nb65": "O66 2.09, Nb49 2.48, Nb64 2.63, Nb61 3.01, Nb52 3.03, Cl68 2.62, Cl67 2.64", "Cl68": "Nb65 2.62, Nb61 2.65, Nb60 2.66, Nb64 2.76"}, "bader_charges_e": {"Nb57": 0.02, "Nb62": -0.12, "Nb65": 0.74, "Cl68": -0.73}, "work_function_eV": 3.93, "dipole_e_Å": 0.53, "other_bonds_since_the_reactants": "Nb60–Cl68 and Nb64–Cl68 formed"}, {"state": "the surface after the step", "is": "a minimum", "bonded_neighbours_Å": {"Nb57": "10 Nb at 2.77 to 3.30", "Nb62": "10 Nb at 2.77 to 3.29"}, "bader_charges_e": {"Nb57": -0.04, "Nb62": -0.14}, "work_function_eV": 4.45, "dipole_e_Å": 0.18}, {"state": "the leaving gas", "is": "a molecule of NbOCl₂", "lengths_Å": {"Nb65–Cl68": 2.3}, "bonded_neighbours_Å": {"Nb65": "O66 1.69, Cl67 2.30, Cl68 2.30", "Cl68": "Nb65 2.30"}, "bader_charges_e": {"Nb65": 2.05, "Cl68": -0.59}, "moments_muB": {"molecule": 1.0, "Nb65": 0.99}, "homo_lumo_gap_eV": {"r²SCAN+rVV10": 1.82}}]}, "structures": {"about": "Positions in Å of the reacting groups and the atoms that hold them, with the vacuum along +z. The minima and saddles are r²SCAN+rVV10's. The slab is periodic in its plane, so two bonded atoms may be printed a cell apart.", "the path's start": "Nb49 3.89 5.34 12.76; Nb50 2.84 7.97 13.03; Nb52 4.86 2.68 13.04; Nb57 -1.99 5.34 12.98; Nb60 -0.98 2.77 12.98; Nb61 0.89 5.43 12.95; Nb62 -0.05 8.22 12.93; Nb63 2.85 -0.04 12.95; Nb64 1.86 2.78 12.89; Nb65 2.86 4.28 14.77; O66 2.45 6.22 14.23; Cl67 3.20 1.73 14.92; Cl68 -0.72 6.61 14.80", "saddle 1": "Nb49 3.88 5.33 12.78; Nb50 2.85 7.96 13.02; Nb52 4.85 2.67 13.04; Nb57 -2.02 5.38 13.03; Nb60 -0.97 2.74 13.02; Nb61 0.91 5.45 12.93; Nb62 -0.10 8.20 12.90; Nb63 2.87 -0.06 12.95; Nb64 1.86 2.76 12.86; Nb65 2.72 4.26 14.76; O66 2.44 6.24 14.22; Cl67 3.21 1.73 14.92; Cl68 -0.57 5.35 15.09", "saddle 2": "Nb49 3.87 5.37 12.76; Nb50 2.85 7.99 13.02; Nb52 4.80 2.70 13.05; Nb57 -1.97 5.40 13.00; Nb60 -1.03 2.71 13.02; Nb61 0.91 5.49 12.89; Nb62 -0.08 8.16 12.90; Nb63 2.86 -0.06 12.97; Nb64 1.85 2.74 12.90; Nb65 2.82 4.31 14.76; O66 2.41 6.28 14.22; Cl67 3.20 1.73 14.94; Cl68 0.05 4.12 14.95", "the path's end": "Nb49 3.88 5.37 12.73; Nb50 2.85 7.98 13.02; Nb52 4.81 2.70 13.02; Nb57 -2.00 5.42 12.96; Nb60 -1.03 2.74 13.01; Nb61 0.89 5.48 12.92; Nb62 -0.07 8.14 12.90; Nb63 2.87 -0.06 12.98; Nb64 1.89 2.75 12.95; Nb65 2.95 4.31 14.78; O66 2.43 6.26 14.22; Cl67 3.28 1.71 14.95; Cl68 0.38 3.87 14.96"}, "run_times": ["search for an adatom's site with the learned potential PET-MAD and D3(BJ), 2 runs (71 atoms): 350 to 457 s each on 16 vCPUs (AMD EPYC, Intel Xeon).", "r²SCAN+rVV10 relaxation, with the learned potential PET-MAD choosing the steps, 10 runs (67 to 71 atoms): 166 to 630 s each on 16 vCPUs (AMD EPYC, Intel Xeon).", "r²SCAN+rVV10 single point, with a search for lower electronic states, 15 runs (67 to 71 atoms): 793 to 3,493 s each on 16 vCPUs (AMD EPYC, Intel Xeon, Intel Xeon Platinum 8488C).", "r²SCAN+rVV10 relaxations of a molecule in the DFT code, from several shapes and spins (4 atoms): 464 s on 8 vCPUs (AMD EPYC).", "starts for a second search with the learned potential PET-MAD and D3(BJ), 2 runs (71 atoms): 149 to 393 s each on 8 vCPUs (AMD EPYC, Intel Xeon).", "searches for saddles and their ends with a learned potential, and not DFT, 7 runs (71 atoms): 45 to 105 s each on one shared H100.", "single points on a second search's paths with the learned potential PET-MAD and D3(BJ), 2 runs (71 atoms): 67 to 103 s each on 4 vCPUs (AMD EPYC, Intel Xeon).", "search for the step's paths with the learned potential PET-MAD and D3(BJ), 2 runs (71 atoms): 1,362 to 1,503 s each on 16 vCPUs (AMD EPYC).", "r²SCAN+rVV10 search for saddles and their ends in the DFT code, with the learned potential PET-MAD choosing the steps (71 atoms): 7,617 s on 16 vCPUs (Intel Xeon).", "relaxations with the learned potential PET-MAD and D3(BJ) (67 atoms): 356 s on 8 vCPUs (AMD EPYC).", "r²SCAN+rVV10 relaxation of a molecule in the DFT code, with the learned potential PET-MAD choosing the steps, 2 runs (4 atoms): 92 to 200 s each on 8 vCPUs (AMD EPYC).", "r²SCAN+rVV10 single point of a molecule in the DFT code, with a search for lower electronic states, 2 runs (4 atoms): 44 to 78 s each on 8 vCPUs (AMD EPYC).", "rev-vdW-DF2 single point of a molecule in the DFT code, with a search for lower electronic states (4 atoms): 71 s on 8 vCPUs (AMD EPYC).", "RPBE single point of a molecule in the DFT code, with a search for lower electronic states (4 atoms): 41 s on 8 vCPUs (AMD EPYC).", "rev-vdW-DF2 single point, with a search for lower electronic states, 3 runs (71 atoms): 297 to 948 s each on 16 vCPUs (AMD EPYC, Intel Xeon).", "RPBE single point, with a search for lower electronic states, 3 runs (71 atoms): 308 to 409 s each on 16 vCPUs (AMD EPYC, Intel Xeon).", "rev-vdW-DF2 single points on 4 structures in the DFT code, with a search for lower electronic states (71 atoms): 1,237 s on 16 vCPUs (AMD EPYC).", "RPBE single points on 4 structures in the DFT code, with a search for lower electronic states (71 atoms): 4,423 s on 16 vCPUs (Intel Xeon).", "r²SCAN+rVV10 force constants by finite differences in the DFT code, 6 runs (67 to 71 atoms): 1,043 to 4,190 s each on 16 vCPUs (AMD EPYC, Intel Xeon, Intel Xeon Platinum 8259CL).", "r²SCAN+rVV10 force constants by finite differences in the DFT code (4 atoms): 346 s on 8 vCPUs (AMD EPYC).", "relaxations with a learned potential, and not DFT (71 atoms): 1 s on one shared H100.", "r²SCAN+rVV10 rough relaxation of a proposed saddle across its mode in the DFT code, with the learned potential PET-MAD choosing the steps, 2 runs (71 atoms): 199 s each on 16 vCPUs (AMD EPYC 9755)."]}